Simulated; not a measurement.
{"formula": "Mg2HfNi9", "space_group": "R-3m", "property": "relaxed structure and formation energy", "method": {"name": "r²SCAN", "program": "dft", "known_error": "On magnetic metals in our tests, it missed measured formation enthalpies by 0.08 eV per atom and volumes by 2% on average. Its competing phases and elements may have used any of our builds. Put on one zero, their energies agreed within 0.13 meV per atom in nine of ten, but about one magnetic run in fifty ended in another state."}, "notes": ["A learned potential took the relaxation's first steps, and DFT finished it. No distortion of lower symmetry was looked for, except any that an order of spins or orbitals brings, so the crystal may be unstable against one.", "The values with spin–orbit coupling rest on a further run, with no atom moved and the spins started along c. All the others leave it out.", "The hull is built from a list of measured and predicted phases of these elements, in the same method. Most of those were relaxed by a learned potential and then loosely by DFT, which in a few left the potential's cell as it was.", "In our tests the cohesive energies of 22 transition metals missed by 0.4 eV per atom on average, and a compound carries its elements' errors in proportion.", "The states at the Fermi level are averaged over about 0.1 eV.", "A label such as Ni1 counts that element's sites, in the structure's order.", "Our list of phases has no other structure of this formula, so none was compared."], "caution": "Some of these results are doubtful; see the notes after them.", "structure": {"cell": {"a": 4.722, "c": 23.373}, "sites": [["Mg", "6c", 0, 0, 0.1428], ["Hf", "3a", 0, 0, 0], ["Ni", "3b", 0, 0, 0.5], ["Ni", "6c", 0, 0, 0.334], ["Ni", "18h", 0.1655, 0.8345, 0.25]], "relaxed_in": "r²SCAN", "before_relaxation": {"source": "a calculated one from the Alexandria database", "space_group": "R-3m", "cell": {"a": 4.766, "c": 23.63}, "sites": [["Mg", "6c", 0, 0, 0.1428], ["Hf", "3a", 0, 0, 0], ["Ni", "3b", 0, 0, 0.5], ["Ni", "6c", 0, 0, 0.3339], ["Ni", "18h", 0.1655, 0.8345, 0.2498]]}}, "values": {"formation_energy_eV_per_atom": -0.218, "energy_above_hull_meV_per_atom": 31, "cohesive_energy_eV_per_atom": 4.52, "band_gap_eV": 0.0, "states_at_fermi_level_per_eV_per_atom": 0.74, "unenhanced_sommerfeld_coefficient_mJ_per_K2_per_mol_of_atoms": 1.74, "density_g_per_cm3": 8.34, "volume_Å3_per_atom": 12.54, "magnetic_order": "ferromagnetic", "kind_of_order_is_decided_in_this_method": true, "net_moment_μB_per_formula_unit": 2.72, "formation_energy_with_spin_orbit_eV_per_atom": -0.218, "band_gap_with_spin_orbit_eV": 0.0, "states_at_fermi_level_with_spin_orbit_per_eV_per_atom": 0.73, "dimensions_of_bonding": 3, "is_polar": false, "nearest_neighbours_Å": {"Ni–Ni": 2.34, "Hf–Ni": 2.73, "Mg–Ni": 2.74}, "neighbours": {"Mg": "12 Ni (6 at 2.74, 3 at 2.78 and 3 at 2.85 Å), 3 Mg at 2.94 Å and 1 Hf at 3.34 Å", "Hf": "18 Ni (6 at 2.73 and 12 at 3.06 Å) and 2 Mg at 3.34 Å", "Ni1": "6 Ni at 2.38 Å and 6 Mg at 2.78 Å [icosahedron]", "Ni2": "9 Ni (3 at 2.37, 3 at 2.38 and 3 at 2.73 Å) and 3 Hf at 2.73 Å", "Ni3": "7 Ni (2 at 2.34, 1 at 2.37 and 4 at 2.38 Å), 3 Mg (2 at 2.74 and 1 at 2.85 Å) and 2 Hf at 3.06 Å [icosahedron]"}, "lowest_mixture_of_other_formulas": [{"formula": "MgNi2", "space_group": "P6_3/mmc", "share_of_atoms": 0.5, "formation_energy_eV_per_atom": -0.167, "structure_is_from": "the Materials Project"}, {"formula": "HfNi3", "space_group": "R-3m", "share_of_atoms": 0.333, "formation_energy_eV_per_atom": -0.498, "structure_is_from": "the Materials Project"}, {"formula": "Ni", "share_of_atoms": 0.167}], "energy_above_that_mixture_meV_per_atom": 31}, "notes_on_the_results": {"notes": ["The formation energy is relative to hcp Mg, hcp Hf and ferromagnetic fcc Ni.", "DFT often gives a metal weak moments that the real one lacks, so this one's may not be real."]}, "run_times": {"relaxation_and_ground_state": ["The learned potential PET-OMat, first guess at the structure, which DFT may not use (12 atoms): 6 s on 4 vCPUs (AMD EPYC).", "r²SCAN single point, 8 runs (12 atoms): from 14 s (64 k-points, spin-polarised) to 43 s (338 k-points, spin-polarised, light settings) on 4 vCPUs (AMD EPYC), summing to 3.1 min.", "r²SCAN single point, 2 runs (12 atoms, spin-polarised): 22 s (784 k-points) and 33 s (338 k-points, light settings) on 16 vCPUs.", "r²SCAN relaxation, 3 runs (12 atoms): from 8 s (256 k-points, 5 steps) to 16 s (256 k-points, spin-polarised, 5 steps) on 16 vCPUs, summing to 38 s.", "r²SCAN single point with band energies (12 atoms, 784 k-points, bands at 154 k-points, spin-polarised): 31 s on 16 vCPUs (AMD EPYC).", "r²SCAN single point with density of states (12 atoms, 108 k-points, 864-point k-mesh for the density of states, spin-polarised): 15 s on 16 vCPUs (AMD EPYC).", "r²SCAN+SOC single point with density of states (12 atoms, 108 k-points, 864-point k-mesh for the density of states): 38 s on 16 vCPUs (AMD EPYC).", "Together these used 60 vCPU-minutes."]}}